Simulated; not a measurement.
{"formula": "Ba2SrReO6", "space_group": "R-3", "property": "band gap", "method": {"name": "HSE06, without phonons or spin–orbit coupling", "program": "dft", "known_error": "In our one test on a magnet of a 4d or 5d metal HSE06's gap was about 2 eV wider than the measured one, and in 44 magnetic insulators of 3d metals it missed by 0.7 eV on average."}, "notes": ["The least direct gap is taken within one spin.", "HSE06's band edges were sought on its k-mesh, at points where the ground state's bands lie at or near their edges, and where its own levels pointed to a narrower gap. So a place that symmetry doesn't fix is usually taken from those bands, and is only rough.", "HSE06 with spin–orbit coupling isn't set up here for magnets.", "Spin–orbit coupling, which is left out, may change this gap.", "An atomic sphere holds only a third to three quarters of a 4d or 5d ion's spin.", "Coordinates of k are in the reciprocal axes of the conventional cell.", "The remaining notes are on the crystal's structure and ground state.", "The ground state's two gaps alone don't show whether spin–orbit coupling has inverted the bands.", "The magnetic orders were compared without spin–orbit coupling, which is strong on Re, and can change which is lowest.", "r²SCAN can choose the wrong magnetic order, or give one to a crystal that really has none."], "caution": "Some of these results are doubtful; see the notes after them.", "values": {"band_gap_eV": 1.3, "gap_type": "indirect", "valence_top_at": "zone-boundary point k = (0.5, 0, 0.5)", "conduction_bottom_at": "near k = (0.08, 0.1, 0.07)", "least_direct_gap_eV": 1.4, "least_direct_gap_at": "near k = (0.16, 0.22, 0.18)", "band_gap_with_spin_orbit_eV": null, "sizes_of_the_largest_moments_within_atomic_spheres_μB": {"Re": 0.45}}, "structure": {"cell": {"a": 6.116, "c": 14.531}, "sites": [["Ba", "6c", 0, 0, 0.2523], ["Sr", "3a", 0, 0, 0], ["Re", "3b", 0, 0, 0.5], ["O", "18f", 0.0415, 0.4635, 0.2414]], "relaxed_in": "r²SCAN", "starting_structure": "a calculated one, made by putting other elements into a structure from the Materials Project or the Crystallography Open Database and relaxing it with the learned potential PET-OMat"}, "ground_state": {"method": "r²SCAN", "program": "dft", "energy_above_hull_meV_per_atom": 0, "band_gap_eV": 0.15, "band_gap_with_spin_orbit_eV": 0.07, "magnetic_order": "ferromagnetic"}, "notes_on_the_results": {"notes": ["Both edges belong to the majority spin.", "HSE06 can hold up moments and open a false gap in a compound of a 4d or 5d metal that is really a metal, as many ruthenates and molybdates are.", "The remaining notes are on the crystal's structure and ground state.", "The crystal's relaxation began in space group C2/m with 10 atoms in the primitive cell, and didn't keep that symmetry, though it ended within 0.03 Å of some that it had lacked."]}, "run_times": {"this_property": ["HSE06 single point with band energies, 4 runs (10 atoms, 60 k-points, spin-polarised): from 43 s to 53 s (both of those: bands at 15 k-points) on 16 vCPUs (AMD EPYC), summing to 3.2 min."]}}